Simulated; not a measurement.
{"formula": "Cu2NiSn", "space_group": "P4/mmm", "property": "band gap", "method": {"name": "HSE06, without phonons or spin–orbit coupling", "program": "dft", "known_error": "In our tests HSE06 closed several narrow gaps, of up to 0.3 eV, and an optical one of 0.75 eV. A zero can also be false where the real crystal has a lower symmetry."}, "structure": {"cell": {"a": 3.703, "c": 3.919}, "sites": [["Cu", "2e", 0, 0.5, 0.5], ["Ni", "1a", 0, 0, 0], ["Sn", "1c", 0.5, 0.5, 0]], "relaxed_in": "r²SCAN", "starting_structure": "a calculated one from the Alexandria database"}, "values": {"band_gap_eV": 0.0, "band_gap_with_spin_orbit_eV": null}, "ground_state": {"method": "r²SCAN", "program": "dft", "energy_above_hull_meV_per_atom": 107, "band_gap_eV": 0.0, "band_gap_with_spin_orbit_eV": 0.0, "magnetic_order": "none"}, "notes_on_the_results": {"notes": ["HSE06 with spin–orbit coupling wasn't run, since so plain a metal would have no gap with it either."]}, "run_times": {"this_property": ["HSE06 single point with band energies (4 atoms, 250 k-points, bands at 9 k-points): 7 s on 16 vCPUs (AMD EPYC)."]}}